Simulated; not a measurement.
{"molecule": "YCl2(OEt)", "what": "How dichloro(ethoxo)yttrium ionises, takes up an electron and breaks into ions, in the gas", "formula": "C2H5Cl2OY", "ligands": {"OEt": "ethoxo"}, "about": "Each species is calculated as one molecule in vacuum, in its lowest form found. Molecules are chosen to fill series, and some have never been made.", "series": ["The ions of MCl2(OEt), in the gas", "The ions of YCl2X, in the gas", "The ions of YCl₃₋ₙ(OEt)ₙ, in the gas", "Ions by the loss of Cl from MCl2(OEt), in the gas", "Ions by the loss of Cl from YCl2X, in the gas", "Ions by the loss of OEt from MCl2(OEt), in the gas", "Ions by the loss of X from YCl2X, in the gas"], "method": {"program": "PySCF 2.15.1, with density fitting. Our own code converges most of its orbitals, by direct minimisation, moves the atoms, and does some of its sums in a faster order.", "structures": "Relaxed in ωB97X-D3(BJ) and def2-TZVP (def2-SVP on C and H past 12 atoms), with core potentials beyond Kr, and with diffuse s and p functions for an anion. Differences of its forces gave the harmonic vibrations. Hirshfeld's charges and spins rest on spherical, spin-restricted Hartree–Fock atoms in their ground configurations, with fractional fillings.", "search": "A neutral's shapes, conformers and spins were searched with the learned potential OrbMol-v2, and then with DFT. Each ion was relaxed in its likely spins, first in def2-SVP, from the neutral's structure, from forms that the potential proposed and, with up to 8 atoms, from stretched and bent ones. It's the lowest form that any start reached, even if its bonds changed. Other isomers weren't searched for, and may lie lower.", "energies": "Differences of single points on those structures, with all electrons and scalar relativity (X2C), in x2c-TZVPPall with diffuse s, p and d functions (on H, x2c-TZVPall with a diffuse s). Each electronic state is the lowest found in ωB97X-D3(BJ), and the other methods start from it. Open shells are unrestricted, and so is a singlet where that was found to lower it. The main method is ωB97M-V, whose VV10 term is added after convergence, and B2GP-PLYP is a double hybrid. Each species has the spin that is lowest in ωB97M-V, unless all three other functionals put another lower. PBE0, and r²SCAN more so, tend to spread a hole or an extra electron too widely, which makes such ions too stable. An anion counts only if it holds its electron, in ωB97M-V and at its own structure, since the energy of one that doesn't depends on the basis.", "CCSD(T)": "On BHandHLYP's determinant of the same state, in x2c-QZVPPall with diffuse s to f functions (on H, x2c-TZVPPall with diffuse s and p). The empty orbitals are cut to the natural ones with fillings over about 10⁻⁴, and MP2 adds the rest. The valence is correlated, with the outer core of groups 1 to 12 and the filled d shell of groups 13 and 14. It isn't extrapolated to a complete basis.", "shared_terms": "Every method's value includes the same spin–orbit shift, from two-component X2C with Boettger's screening, in a split-valence basis, with 30% exact and 70% non-collinear Slater exchange, whose spin part is scaled where a transition metal's spin would otherwise change. In tests that scaling itself lowered a state by up to 0.14 eV (2% of an ionisation energy), and which states had it isn't recorded. The shift can also miss much of a degenerate level's lowering, which matters most in small radicals of heavy metals. Adiabatic values and thresholds are for 0 K, with the same unscaled zero-point energies. Vertical ones have none. An affinity is positive where the anion lies below the neutral.", "neutrals_whose_search_was_refined_in_PBE0-D3(BJ)_in_dft": ["YCl2(OEt)", "YCl2", "OEt"]}, "checks_against_measurements": ["On 24 measured vertical ionisation energies of transition metals' compounds (d⁰ and d¹⁰ halides and oxides, metallocenes and two carbonyls), ωB97M-V is off by a mean of 0.22 eV (2.3%), which passes the limit of 5% that was set beforehand, as do its trends. It had no case like this one, so this counts as unchecked.", "On 23 measured adiabatic ionisation energies of transition metals' compounds (small oxides, carbonyls, Cp compounds and three monofluorides), ωB97M-V is off by a mean of 0.22 eV (2.9%), which passes the limit of 5% that was set beforehand, as do its trends. It had no case like this one, so this counts as unchecked.", "On 36 measured adiabatic electron affinities of transition metals' compounds (mostly oxides and carbonyls, with only two halides), ωB97M-V is off by a mean of 0.20 eV (9.8%), which passes the limit of 12% that was set beforehand, as do its trends. It had no case like this one, so this counts as unchecked.", "On 14 measured vertical detachment energies (two thirds of them of metal halides' closed-shell anions), ωB97M-V is off by a mean of 0.13 eV (2.7%), but that is too few to judge. It gave no value for 1 more. Its mean signed error is -2.0%, and its largest is 0.22 eV. Its differences between related molecules are 17% off, and 5 of the 5 that are clearly not zero have the right sign. The other methods' mean errors are PBE0-D3(BJ) 11.1% on 14, r²SCAN-D4 15.0% on 14, B2GP-PLYP-D3(BJ) 5.4% on 14, CCSD(T) 1.2% on 14.", "On 16 measured thresholds of dissociative ionisation (of halomethanes, three hydrides and three carbonyls), ωB97M-V is off by a mean of 0.25 eV (2.1%), which passes the limit of 3% that was set beforehand, as do its trends. It had no case like this one, so this counts as unchecked.", "Vertical affinities and the other thresholds have no check of their own."], "check_of_the_search": "120 of these molecules, of up to 25 atoms, were drawn at random and calculated again from other starts, with twice the search. Of 63 main-group ones, 59 kept their ionisation energies and adiabatic affinity within 0.05 eV (about 0.5% of an ionisation energy), and in 1 a value changed by over 0.2 eV or only one search found the ion. Of 57 with a transition metal, 54 kept their ionisation energies and adiabatic affinity within 0.05 eV (about 0.5% of an ionisation energy), and in none a value changed by over 0.2 eV or only one search found the ion.", "check_in_a_second_code": "Psi4 1.11 repeated ωB97M-V's single points for 56 small molecules drawn at random, from its own first guess and with no search for the electronic state. Of 99 adiabatic ionisation energies and affinities, 88 agree within 0.02 eV (about 0.2% of an ionisation energy, or 1% of an affinity), and 9 differ by over 0.1 eV. In 8 of those Psi4's total energies are the higher, as they would be if it stopped in a higher state. The median difference is 0.3 meV. ", "doubts": ["Some of these results are doubtful; see the notes after them."], "ionisation": {"vertical_ionisation_energy": {"eV": {"ωB97M-V": 10.38, "PBE0-D3(BJ)": 9.98, "r²SCAN-D4": 9.63, "B2GP-PLYP-D3(BJ)": 10.52, "CCSD(T)": 10.58}, "agreement": "They agree on its sign, and span 0.95 eV (9% of ωB97M-V's).", "of_which_eV": {"spin–orbit": 0.0}}, "adiabatic_ionisation_energy": {"eV": {"ωB97M-V": 9.52, "PBE0-D3(BJ)": 9.33, "r²SCAN-D4": 9.19, "B2GP-PLYP-D3(BJ)": 9.67, "CCSD(T)": 9.75}, "agreement": "They agree on its sign, and span 0.56 eV (6% of ωB97M-V's).", "of_which_eV": {"zero-point": -0.1, "spin–orbit": 0.0}}, "the_ion's_relaxation_from_the_neutral's_structure_in_ωB97M-V_eV": -0.76, "the_orbital_that_is_emptied_in_ωB97M-V": {"percent_on": {"O 2p": 62, "H 1s": 16, "Cl 3p": 10, "C 2p": 8}, "rms_radius_Å": 1.8, "without_that_electron_it_is_a": "doublet"}}, "attachment": {"vertical_electron_affinity": {"eV": {"ωB97M-V": 0.82, "PBE0-D3(BJ)": 0.98, "r²SCAN-D4": 1.04, "B2GP-PLYP-D3(BJ)": 0.92, "CCSD(T)": 0.93}, "agreement": "They agree on its sign, and span 0.22 eV (27% of ωB97M-V's).", "of_which_eV": {"spin–orbit": 0.0}}, "adiabatic_electron_affinity": {"eV": {"ωB97M-V": 1.0, "PBE0-D3(BJ)": 1.13, "r²SCAN-D4": 1.17, "B2GP-PLYP-D3(BJ)": 1.08, "CCSD(T)": 1.13}, "agreement": "They agree on its sign, and span 0.17 eV (17% of ωB97M-V's).", "of_which_eV": {"zero-point": 0.03, "spin–orbit": 0.0}}, "anion's_vertical_detachment_energy": {"eV": {"ωB97M-V": 1.19, "PBE0-D3(BJ)": 1.32, "r²SCAN-D4": 1.32, "B2GP-PLYP-D3(BJ)": 1.28, "CCSD(T)": 1.33}, "agreement": "They agree on its sign, and span 0.14 eV (12% of ωB97M-V's).", "of_which_eV": {"spin–orbit": 0.0}}, "the_ion's_relaxation_from_the_neutral's_structure_in_ωB97M-V_eV": -0.15, "the_extra_electron's_orbital_in_the_relaxed_anion_in_ωB97M-V": {"percent_on": {"Y 5s": 46, "Y 4d": 27, "beyond the free atoms' filled and partly filled shells": 25}, "rms_radius_Å": 2.3, "without_that_electron_it_is_a": "singlet"}}, "breaking": {"a_threshold_is": "The least energy that an electron has to bring, for two parts at rest in their lowest forms. An ion can appear later than that, since no barrier or rate of breaking is calculated, and attachment happens only at the molecule's resonances, which aren't calculated either. A negative threshold means that the step gives out energy. To break a bond into neutrals or an ion pair, an electron usually has to excite the molecule first, which can take several eV more than the energy given. Only the breaks that are listed were calculated, and another, such as one within a ligand or the loss of H2 or HX, may need less.", "breaks": [{"parts": [{"species": "YCl(OEt)", "name": "chloro(ethoxo)yttrium", "spins": {"YCl(OEt)": "doublet", "YCl(OEt)⁺": "singlet", "YCl(OEt)⁻": "singlet"}, "in_ωB97M-V_eV": {"adiabatic ionisation energy": 5.88, "adiabatic electron affinity": 1.11}}, {"species": "Cl", "name": "chlorine atom", "spins": {"Cl": "doublet", "Cl⁺": "triplet", "Cl⁻": "singlet"}, "in_ωB97M-V_eV": {"adiabatic ionisation energy": 12.99, "adiabatic electron affinity": 3.59}}], "thresholds": [{"bond dissociation energy at 0 K": "YCl2(OEt) → YCl(OEt) + Cl", "eV": {"ωB97M-V": 5.36, "PBE0-D3(BJ)": 5.21, "r²SCAN-D4": 5.28, "B2GP-PLYP-D3(BJ)": 5.24, "CCSD(T)": 5.29}, "agreement": "They agree on its sign, and span 0.15 eV (3% of ωB97M-V's).", "of_which_eV": {"zero-point": -0.03, "spin–orbit": -0.04}}, {"dissociative ionisation": "e⁻ + YCl2(OEt) → YCl(OEt)⁺ + Cl + 2 e⁻", "eV": {"ωB97M-V": 11.24, "PBE0-D3(BJ)": 11.12, "r²SCAN-D4": 11.15, "B2GP-PLYP-D3(BJ)": 11.18, "CCSD(T)": 11.26}, "agreement": "They agree on its sign, and span 0.14 eV (1% of ωB97M-V's).", "of_which_eV": {"zero-point": -0.02, "spin–orbit": -0.04}, "dissociation_energy_of_YCl2(OEt)⁺_into_these_in_ωB97M-V_eV": 1.72}, {"dissociative ionisation": "e⁻ + YCl2(OEt) → YCl(OEt) + Cl⁺ + 2 e⁻", "eV": {"ωB97M-V": 18.35, "PBE0-D3(BJ)": 18.18, "r²SCAN-D4": 18.31, "B2GP-PLYP-D3(BJ)": 18.12, "CCSD(T)": 18.2}, "agreement": "They agree on its sign, and span 0.23 eV (1% of ωB97M-V's).", "of_which_eV": {"zero-point": -0.03, "spin–orbit": -0.01}, "dissociation_energy_of_YCl2(OEt)⁺_into_these_in_ωB97M-V_eV": 8.83}, {"dissociative attachment": "e⁻ + YCl2(OEt) → YCl(OEt)⁻ + Cl", "eV": {"ωB97M-V": 4.25, "PBE0-D3(BJ)": 4.22, "r²SCAN-D4": 4.4, "B2GP-PLYP-D3(BJ)": 4.17, "CCSD(T)": 4.03}, "agreement": "They agree on its sign, and span 0.37 eV (9% of ωB97M-V's).", "of_which_eV": {"zero-point": -0.05, "spin–orbit": -0.04}, "dissociation_energy_of_YCl2(OEt)⁻_into_these_in_ωB97M-V_eV": 5.25}, {"dissociative attachment": "e⁻ + YCl2(OEt) → YCl(OEt) + Cl⁻", "eV": {"ωB97M-V": 1.78, "PBE0-D3(BJ)": 1.69, "r²SCAN-D4": 1.71, "B2GP-PLYP-D3(BJ)": 1.73, "CCSD(T)": 1.77}, "agreement": "They agree on its sign, and span 0.09 eV (5% of ωB97M-V's).", "of_which_eV": {"zero-point": -0.03, "spin–orbit": 0.0}, "dissociation_energy_of_YCl2(OEt)⁻_into_these_in_ωB97M-V_eV": 2.77}, {"ion pair": "e⁻ + YCl2(OEt) → YCl(OEt)⁺ + Cl⁻ + e⁻", "eV": {"ωB97M-V": 7.66, "PBE0-D3(BJ)": 7.6, "r²SCAN-D4": 7.58, "B2GP-PLYP-D3(BJ)": 7.67, "CCSD(T)": 7.74}, "agreement": "They agree on its sign, and span 0.16 eV (2% of ωB97M-V's).", "of_which_eV": {"zero-point": -0.02, "spin–orbit": 0.0}}]}, {"parts": [{"species": "YCl2", "name": "yttrium dichloride", "spins": {"YCl2": "doublet", "YCl2⁺": "singlet", "YCl2⁻": "singlet"}, "in_ωB97M-V_eV": {"adiabatic ionisation energy": 6.56, "adiabatic electron affinity": 1.59}}, {"species": "OEt", "name": "ethoxyl radical", "spins": {"OEt": "doublet", "OEt⁺": "singlet", "OEt⁻": "singlet"}, "in_ωB97M-V_eV": {"adiabatic ionisation energy, to OEt⁺ (rearranged)": 6.28, "adiabatic electron affinity": 1.55}, "notes": ["OEt⁺ has 1 stretched or broken C–H bond (1.89 Å) and 1 new O–H contact at a bonding distance (0.98 Å).", "In the search's def2-SVP, the lowest form with the neutral's bonds is a triplet 3.9 eV higher, which may not be a minimum."]}], "thresholds": [{"bond dissociation energy at 0 K": "YCl2(OEt) → YCl2 + OEt", "eV": {"ωB97M-V": 5.04, "PBE0-D3(BJ)": 4.83, "r²SCAN-D4": 4.84, "B2GP-PLYP-D3(BJ)": 5.05, "CCSD(T)": 5.16}, "agreement": "They agree on its sign, and span 0.33 eV (7% of ωB97M-V's).", "of_which_eV": {"zero-point": -0.16, "spin–orbit": 0.0}}, {"dissociative ionisation": "e⁻ + YCl2(OEt) → YCl2⁺ + OEt + 2 e⁻", "eV": {"ωB97M-V": 11.6, "PBE0-D3(BJ)": 11.4, "r²SCAN-D4": 11.36, "B2GP-PLYP-D3(BJ)": 11.68, "CCSD(T)": 11.8}, "agreement": "They agree on its sign, and span 0.44 eV (4% of ωB97M-V's).", "of_which_eV": {"zero-point": -0.15, "spin–orbit": 0.0}, "dissociation_energy_of_YCl2(OEt)⁺_into_these_in_ωB97M-V_eV": 2.08}, {"dissociative ionisation": "e⁻ + YCl2(OEt) → YCl2 + OEt⁺ (rearranged) + 2 e⁻", "eV": {"ωB97M-V": 11.32, "PBE0-D3(BJ)": 11.23, "r²SCAN-D4": 11.28, "B2GP-PLYP-D3(BJ)": 11.33, "CCSD(T)": 11.48}, "agreement": "They agree on its sign, and span 0.25 eV (2% of ωB97M-V's).", "of_which_eV": {"zero-point": -0.04, "spin–orbit": 0.0}, "dissociation_energy_of_YCl2(OEt)⁺_into_these_in_ωB97M-V_eV": 1.8}, {"dissociative attachment": "e⁻ + YCl2(OEt) → YCl2⁻ + OEt", "eV": {"ωB97M-V": 3.45, "PBE0-D3(BJ)": 3.47, "r²SCAN-D4": 3.65, "B2GP-PLYP-D3(BJ)": 3.52, "CCSD(T)": 3.52}, "agreement": "They agree on its sign, and span 0.20 eV (6% of ωB97M-V's).", "of_which_eV": {"zero-point": -0.17, "spin–orbit": 0.0}, "dissociation_energy_of_YCl2(OEt)⁻_into_these_in_ωB97M-V_eV": 4.45}, {"dissociative attachment": "e⁻ + YCl2(OEt) → YCl2 + OEt⁻", "eV": {"ωB97M-V": 3.49, "PBE0-D3(BJ)": 3.37, "r²SCAN-D4": 3.35, "B2GP-PLYP-D3(BJ)": 3.44, "CCSD(T)": 3.51}, "agreement": "They agree on its sign, and span 0.16 eV (5% of ωB97M-V's).", "of_which_eV": {"zero-point": -0.15, "spin–orbit": 0.0}, "dissociation_energy_of_YCl2(OEt)⁻_into_these_in_ωB97M-V_eV": 4.49}, {"ion pair": "e⁻ + YCl2(OEt) → YCl2⁻ + OEt⁺ (rearranged) + e⁻", "eV": {"ωB97M-V": 9.73, "PBE0-D3(BJ)": 9.87, "r²SCAN-D4": 10.09, "B2GP-PLYP-D3(BJ)": 9.81, "CCSD(T)": 9.84}, "agreement": "They agree on its sign, and span 0.36 eV (4% of ωB97M-V's).", "of_which_eV": {"zero-point": -0.05, "spin–orbit": 0.0}}]}], "notes": ["In ωB97M-V the lowest dissociative ionisation here is e⁻ + YCl2(OEt) → YCl(OEt)⁺ + Cl + 2 e⁻, at 11.24 eV. It's the lowest in the other methods too.", "In ωB97M-V the lowest dissociative attachment here is e⁻ + YCl2(OEt) → YCl(OEt) + Cl⁻, at 1.78 eV. It's the lowest in the other methods too."]}, "structures": [{"species": "YCl2(OEt)", "spin": "singlet", "in_ωB97X-D3(BJ)": {"parts": [{"part": "Y", "count": 1, "Hirshfeld_charge_e": 0.91}, {"part": "Cl", "count": 2, "distances_Å": {"Y–Cl": 2.466}, "Hirshfeld_charge_e": -0.33}, {"part": "OEt", "count": 1, "distances_Å": {"Y–O": 1.979}, "Hirshfeld_charge_e": -0.26}], "angles_degrees": {"Cl–Y–Cl": [124], "Cl–Y–O": [118]}, "zero_point_energy_eV": 1.967, "atoms_Å": "Y 0.000 0.000 0.000; Cl 2.383 -0.536 0.341; Cl -1.111 -0.051 -2.200; C -2.400 -0.581 3.333; C -1.890 0.711 2.715; O -1.098 0.451 1.584; H -3.014 -0.370 4.212; H -1.563 -1.214 3.640; H -3.009 -1.134 2.613; H -2.734 1.347 2.423; H -1.294 1.268 3.449"}}, {"species": "YCl2(OEt)⁺", "spin": "doublet", "⟨S²⟩_in_ωB97M-V": 0.75, "starts_relaxed": {"by the learned potential": 26, "by DFT": 3}, "in_ωB97X-D3(BJ)": {"parts": [{"part": "Y", "count": 1, "Hirshfeld_charge_e": 1.05, "Hirshfeld_spin": 0.01}, {"part": "Cl", "count": 2, "distances_Å": {"Y–Cl": 2.376}, "Hirshfeld_charge_e": -0.21, "Hirshfeld_spin": 0.01}, {"part": "OEt", "count": 1, "distances_Å": {"Y–O": 2.246}, "Hirshfeld_charge_e": 0.36, "Hirshfeld_spin": 0.96}], "angles_degrees": {"Cl–Y–Cl": [117], "Cl–Y–O": [101]}, "zero_point_energy_eV": 1.864, "atoms_Å": "Y 0.000 0.000 0.000; Cl 0.377 -2.317 -0.367; Cl -2.033 0.892 -0.844; C -2.347 -1.422 2.464; C -1.285 -0.539 3.063; O -0.395 0.019 2.211; H -2.999 -1.808 3.249; H -1.893 -2.271 1.946; H -2.961 -0.857 1.756; H -1.674 0.306 3.686; H -0.669 -1.024 3.862"}}, {"species": "YCl2(OEt)⁻", "spin": "doublet", "⟨S²⟩_in_ωB97M-V": 0.75, "starts_relaxed": {"by the learned potential": 26, "by DFT": 3}, "in_ωB97X-D3(BJ)": {"parts": [{"part": "Y", "count": 1, "Hirshfeld_charge_e": 0.2, "Hirshfeld_spin": 0.93}, {"part": "Cl", "count": 2, "distances_Å": {"Y–Cl": 2.531}, "Hirshfeld_charge_e": -0.41, "Hirshfeld_spin": 0.02}, {"part": "OEt", "count": 1, "distances_Å": {"Y–O": 2.024}, "Hirshfeld_charge_e": -0.38, "Hirshfeld_spin": 0.03}], "angles_degrees": {"Cl–Y–Cl": [113], "Cl–Y–O": [110, 112]}, "zero_point_energy_eV": 1.942, "atoms_Å": "Y 0.000 0.000 0.000; Cl 1.541 1.685 -1.092; Cl -1.675 -0.990 -1.615; C -3.171 0.625 2.540; C -1.810 1.314 2.557; O -0.964 0.798 1.591; H -3.835 1.044 3.305; H -3.052 -0.446 2.726; H -3.641 0.746 1.560; H -1.951 2.396 2.400; H -1.359 1.198 3.555"}}], "notes_on_the_results": {"doubts": ["OEt keeps 1 imaginary mode, of up to 64i cm⁻¹, which pushing the atoms that way didn't remove."]}, "run_times": ["ωB97X-D3(BJ) relaxations of a neutral species, with its vibrations, and its single points in four functionals and with spin–orbit coupling, and its ions at that structure, its Hartree–Fock orbitals and its dipole in small fields, in PySCF, 2 runs (10 to 11 atoms): 690 to 789 s each on 8 vCPUs (AMD EPYC).", "CCSD(T) in a quadruple-zeta basis, in PySCF, 12 runs (10 to 11 atoms): 156 to 4,722 s each on 16 vCPUs (AMD EPYC, Intel Xeon).", "search over the ions' shapes, conformers and spins, with the learned potential OrbMol-v2, 4 runs (3 to 11 atoms): 22 to 68 s each on 4 vCPUs (AMD EPYC, Intel Xeon).", "ωB97X-D3(BJ) relaxations of a cation, with its vibrations, and its single points in four functionals and with spin–orbit coupling, in PySCF, 2 runs (10 to 11 atoms): 453 to 1,205 s each on 8 vCPUs (AMD EPYC).", "ωB97X-D3(BJ) relaxations of an anion, with its vibrations, and its single points in four functionals and with spin–orbit coupling, in PySCF, 2 runs (10 to 11 atoms): 703 to 956 s each on 8 vCPUs (AMD EPYC, Intel Xeon).", "search over shapes, conformers and spins, with the learned potential OrbMol-v2 (10 atoms): 28 s on 4 vCPUs (AMD EPYC).", "ωB97X-D3(BJ) relaxations of a neutral species, with its vibrations, and its single points in four functionals and with spin–orbit coupling, and its ions at that structure, its Hartree–Fock orbitals and its dipole in small fields, in PySCF, 3 runs (1 to 8 atoms): 20 to 363 s each on 4 vCPUs (AMD EPYC).", "CCSD(T) in a quadruple-zeta basis, in PySCF, 6 runs (1 to 8 atoms): 6 to 244 s each on 4 vCPUs (AMD EPYC).", "ωB97X-D3(BJ) relaxations of a cation, with its vibrations, and its single points in four functionals and with spin–orbit coupling, in PySCF, 3 runs (1 to 8 atoms): 14 to 271 s each on 4 vCPUs (AMD EPYC).", "ωB97X-D3(BJ) relaxations of an anion, with its vibrations, and its single points in four functionals and with spin–orbit coupling, in PySCF, 3 runs (1 to 8 atoms): 13 to 289 s each on 4 vCPUs (AMD EPYC).", "CCSD(T) in a quadruple-zeta basis, in PySCF, 3 runs (3 atoms): 49 to 294 s each on 8 vCPUs (AMD EPYC)."]}